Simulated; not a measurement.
{"formula": "Sr2ZnS3", "space_group": "Pnma", "property": "point defect", "of": {"defect": "Zn on S's site", "site": ["S", "4c", 0.0061, 0.25, 0.4006]}, "method": {"name": "HSE06 supercell at one k-point, with the atoms held where r²SCAN left them after a search in PBEsol, and corrected for its size", "program": "VASP 6.6.1, with our DFT code for the band gap and the permittivities, and pydefect 0.10.1 for the correction"}, "notes": ["VASP then ran HSE06 on six of the defect's structures and on the perfect cell, with the atoms held. Those are the states that were stable in r²SCAN or might become so, and the hybrid hasn't tested any other charge. The valence-band top is the perfect cell's highest level, moved by r²SCAN's step from its k-point to the true top, and the gap of 3.4 eV is HSE06's by our DFT code.", "Only the nearest neighbours are listed, so longer bonds may be left out.", "The remaining notes are on the crystal's structure and ground state.", "The gap in r²SCAN is typically 20 to 30% too narrow, by our tests."], "caution": "Some of these results are doubtful; see the notes after them.", "values": {"host_band_gap_eV": 3.38, "stable_charges": [2, 1, 0, -1, -2], "transition_levels": [{"charges": "+2/+1", "above_valence_band_eV": 1.54, "below_conduction_band_eV": 1.84}, {"charges": "+1/0", "above_valence_band_eV": 1.99, "below_conduction_band_eV": 1.38}, {"charges": "0/-1", "above_valence_band_eV": 2.84, "below_conduction_band_eV": 0.54}, {"charges": "-1/-2", "above_valence_band_eV": 2.93, "below_conduction_band_eV": 0.45}]}, "structure": {"cell": {"a": 8.481, "b": 4.072, "c": 16.438}, "sites": [["Sr", "4c", 0.0804, 0.25, 0.2149], ["Sr", "4c", 0.2424, 0.25, 0.9579], ["Zn", "4c", 0.128, 0.25, 0.6338], ["S", "4c", 0.0061, 0.25, 0.4006], ["S", "4c", 0.1812, 0.25, 0.7737], ["S", "4c", 0.3737, 0.25, 0.5719]], "relaxed_in": "r²SCAN", "starting_structure": "a calculated one from the Materials Project"}, "ground_state": {"method": "r²SCAN", "program": "our DFT code", "energy_above_hull_meV_per_atom": 36, "magnetic_order": "none"}, "notes_on_the_results": {"notes": ["Charges from +2 to −4 were calculated, in a supercell of 96 atoms whose images lie 11.8 Å apart. There, at one mean-value k-point, away from Γ, VASP relaxed 25 defect structures with PBEsol, and then, with r²SCAN, the best at each charge that the defect held. A relaxation stops, often at its first step in the second functional, once it is predicted to gain under 4 meV more in the first or 8 meV in the second, and that gain is counted. One that runs out of steps may have up to 50 meV left. The size correction (after Kumagai and Oba) uses a static permittivity of 11.5 to 12.2 by axis. Of three sites it is on the one that is lowest at a charge of −4, by 1.42 and 2.01 eV in PBEsol. Its other charges were started only there, and on another site its levels may differ.", "As the Fermi level rises through the gap, the defect's charge goes from +2 to +1, then 0, then −1, then −2. (+2/+1) lies 1.54 eV above the valence-band top and 1.84 eV below the conduction-band bottom. (+1/0) lies 1.99 eV above the valence-band top and 1.38 eV below the conduction-band bottom. (0/−1) lies 2.84 eV above the valence-band top and 0.54 eV below the conduction-band bottom. (−1/−2) lies 2.93 eV above the valence-band top and 0.45 eV below the conduction-band bottom.", "Counting from the valence-band top, the study from r²SCAN's energies, in the same gap, has (+2/+1) at 1.45 eV; (+1/0) at 1.98 eV; (0/−1) at 2.80 eV; (−1/−2) at 2.89 eV.", "At a charge of −2, it has 3 Zn at 2.37 to 2.49 Å and 4 Sr at 3.13 to 3.26 Å, where S had 2 Zn at 2.40 Å and 4 Sr at 3.09 to 3.23 Å, and one Zn atom has moved 1.3 Å towards the defect's site. At a charge of −1, with one unpaired electron and 37% of the atoms' spin on one Zn, it has 2 Zn at 2.38 Å and 4 Sr at 3.09 to 3.32 Å, where S had 2 Zn at 2.40 Å and 4 Sr at 3.09 to 3.23 Å. At a charge of 0, it has 2 Zn at 2.37 Å and 4 Sr at 3.23 to 3.36 Å, where S had 2 Zn at 2.40 Å and 4 Sr at 3.09 to 3.23 Å. At a charge of +1, with one unpaired electron and 60% of the atoms' spin on three Zn, it has 2 Zn at 2.48 Å and 4 Sr at 3.32 to 3.39 Å, where S had 2 Zn at 2.40 Å and 4 Sr at 3.09 to 3.23 Å. At a charge of +2, it has 2 Zn at 2.66 Å and 4 Sr at 3.26 to 3.54 Å, where S had 2 Zn at 2.40 Å and 4 Sr at 3.09 to 3.23 Å, and lies 0.4 Å off the site.", "The charge −1 is stable by only 0.05 eV, which is within this method's error, so it may not be stable at all. HSE06 often makes so wide a gap too narrow, by a few tenths of an eV or, in the widest, by over 2 eV, so levels may lie further from one edge or both than is given, and one just inside the true gap may be missed."], "on_the_method": {"known_error": "This sort of defect wasn't checked systematically, but donors' levels deeper than 0.1 eV were 0.3 eV from measured ones on average, and anion vacancies' 0.5 eV."}}, "run_times": {"this_property": ["Our DFT code, r²SCAN single point (24 atoms, 16 k-points): 11 s on 4 vCPUs (AMD EPYC 9R45).", "Our DFT code, HSE06 single point (24 atoms, 24 k-points): 1.8 min on 32 vCPUs (AMD EPYC).", "Our DFT code, r²SCAN single point with band energies (24 atoms, 32 k-points, bands at 4 k-points): 33 s on 4 vCPUs (AMD EPYC).", "Our DFT code, r²SCAN DFPT Γ-point phonons, permittivity and Born charges with their ground state (24 atoms, 30 k-points, further k-points of its own for the field's response): 2.3 min on 16 vCPUs (AMD EPYC).", "pydefect, finite-size charge corrections, 32 runs: 2 to 4 s each on 4 vCPUs, summing to 75 s.", "Its runs, timed or not, include those on the perfect crystal, and the semilocal search for the defect's structures."]}}